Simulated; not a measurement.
{"formula": "Er2Ge2O7", "space_group": "P4_12_12", "property": "point defect", "of": {"defect": "Zr on Er's site"}, "method": {"name": "r²SCAN supercell at one k-point, searched from several starting structures in PBEsol, corrected for its size, and set against HSE06's band edges", "program": "VASP 6.6.1, with our DFT code for the band edges and the permittivity, and pydefect 0.10.1 for the correction"}, "notes": ["Charges from +1 to −1 were calculated, in a supercell of 88 atoms whose images lie 9.6 Å apart. There, at one mean-value k-point, away from Γ, VASP relaxed eleven defect structures with PBEsol, and then, with r²SCAN, the best at each charge that the defect held. A relaxation stops, often at its first step in the second functional, once it is predicted to gain under 4 meV more in the first or 8 meV in the second, and that gain is counted. One that runs out of steps may have up to 50 meV left. The size correction (after Kumagai and Oba) uses a static permittivity of 10.1 to 11.7 by axis.", "Only the nearest neighbours are listed, so longer bonds may be left out.", "The remaining notes are on the crystal's structure and ground state.", "A real form can lie above another if it is made at high pressure or temperature. DFT can also misrank two forms, as r²SCAN puts rutile above anatase, and hcp Co above bcc.", "Er is calculated as trivalent, with its 4f electrons held in the core, so their moment and levels are left out. Its PAW file is pslibrary's, regenerated with an added f projector that was set by agreement with VASP.", "The gap in r²SCAN is usually too narrow, but the 4f levels that are left out, above all Pr's and Tb's, can really lie inside a wide gap, and make the real one narrower still."], "caution": "Some of these results are doubtful; see the notes after them.", "values": {"stable_charges": null, "transition_levels": null, "formation_energy_with_fermi_level_at_valence_band_top_eV": null, "formation_energy_with_fermi_level_in_mid_gap_eV": null}, "structure": {"cell": {"a": 6.754, "c": 12.304}, "sites": [["Er", "8b", 0.1265, 0.3546, 0.1145], ["Ge", "8b", 0.1005, 0.151, 0.6315], ["O", "4a", 0.8041, 0.8041, 0], ["O", "8b", 0.0342, 0.0778, 0.872], ["O", "8b", 0.0645, 0.6623, 0.179], ["O", "8b", 0.1432, 0.3192, 0.2942]], "relaxed_in": "r²SCAN", "starting_structure": "a measured one from the Crystallography Open Database"}, "ground_state": {"method": "r²SCAN", "program": "our DFT code", "energy_above_hull_meV_per_atom": 16, "magnetic_order_without_4f_moments": "none"}, "notes_on_the_results": {"notes": ["The band edges are HSE06's, by our DFT code, 5.8 eV apart. Aligned by the mean electrostatic potential, HSE06's valence-band top lies 0.79 eV below r²SCAN's, and its conduction-band bottom 0.34 eV above r²SCAN's, whose gap is 4.65 eV with the supercell's settings. The 4f electrons of Er are held in the core, so any band edge, level or trapping that they would bring is left out. Unless it is said below, a deep level stays put while those edges move, so its depth changes by that edge's shift.", "The defect's levels aren't settled, since at a charge of −1 a run didn't finish or didn't settle.", "The study goes on without counting those runs of the defect, so none of the numbers below is settled. As the Fermi level rises through the gap, the defect's charge goes from +1 to 0, then −1. (+1/0) lies 4.86 eV above the valence-band top and 0.92 eV below the conduction-band bottom: its electron traps itself on and around one Ge (one with 4 O neighbours). That comes from the closed shell's own orbital, counted from the band edge, which avoids the self-interaction that spreads such a carrier. This level moves with that edge, so HSE06's shift is no part of its depth. In our tests an electron that spreads this far over its neighbours came out up to 1 eV deeper than in HSE06, where that charge often wasn't stable. (0/−1) lies 4.90 eV above the valence-band top and 0.87 eV below the conduction-band bottom. A missing state could only deepen the donor level.", "At a charge of +1, it has 7 O at 2.10 to 2.38 Å, where Er had 7 O at 2.20 to 2.52 Å. At a charge of −1, it has 7 O at 2.08 to 2.24 Å, where Er had 7 O at 2.20 to 2.52 Å, and one O atom has moved 1.2 Å away from the defect's site. At a charge of 0 the defect has the trapped electron. 36% of its orbital is on one Ge, with 43% in all on three O nearby. The Ge's 4 bonds to O, of 1.75 to 1.81 Å, lengthen by between 0.07 and 0.17 Å. The Ge moves 0.31 Å relative to those neighbours.", "Formation energy, not settled: −0.33 eV with the Fermi level in mid-gap (−3.22 eV at the valence-band top and 0.76 eV at the conduction-band bottom), under the conditions of growth that favour the defect most, with chemical potentials, counted from the elements at 0 K, of −5.65 eV for Zr and −6.11 eV for Er, in equilibrium with elemental Ge, solid ZrO₂ from the Materials Project and solid ZrGeO₄ from the Materials Project. Where the energy is below zero, the defect would form until it had moved the Fermi level.", "At a charge of 0 the defect can capture a hole from the valence-band top, which frees 4.86 eV. Its luminescence isn't settled, since its levels aren't, so these numbers are only for information. The atoms then move, by 4.1 amu^½ Å in mass-weighted distance, and give 1.99 eV to phonons, so the emission peaks at 2.86 eV. Of that relaxation, 0.33 eV is the correction for the cell's size, mostly for the ions' polarisation beyond it. The motion and its forces are only those within the cell. By the forces that set off that motion, the phonons' mean energy is 55 meV, and so the Huang–Rhys factor is 36. That makes the band 0.78 eV wide at half its height in the cold, and 0.88 eV at 300 K. The two states' parabolas cross 1.0 eV up, which is the classical barrier to capture without light. Any error in HSE06's gap passes into these energies.", "At a charge of −1 at least one starting structure didn't settle, or rearranged the whole cell, and is left out. Where Zr has a partly filled d or f shell, its levels are less sure, since r²SCAN misplaces such a shell. At a charge of −1 the extra electrons spread widely from each of the search's usual starting structures that settled in PBEsol, whose conduction band lies too low. So four distorted starting structures were relaxed again at a k-point where that band lies 0.76 eV higher. The lowest structure that kept those electrons localised was relaxed in r²SCAN at the usual k-point, and kept them there too.", "The remaining notes are on the crystal's structure and ground state.", "The crystal lies 16 meV per atom above another structure of this formula, one built by analogy with a form of Ho₂Ge₂O₇, in space group Fd-3m."], "on_the_method": {"known_error": "Twenty donors' levels were 0.15 eV from measured ones on average, but the seven deeper than 0.1 eV were 0.4 off and the worst 1.4; formation energies were 0.5 eV off for Schottky and Frenkel pairs, nearly all in halides, and a like calculation of neutral oxygen vacancies was 0.8 eV off."}}, "run_times": {"this_property": ["Our DFT code, r²SCAN single point (44 atoms, 16 k-points): 27 s on 4 vCPUs (Intel Xeon).", "Our DFT code, HSE06 single point (44 atoms, 8 k-points): 1.7 min on 16 vCPUs (Intel Xeon).", "Our DFT code, r²SCAN single point with band energies (44 atoms, 75 k-points, bands at 4 k-points): 20 s on 16 vCPUs (Intel Xeon).", "Our DFT code, r²SCAN DFPT Γ-point phonons, permittivity and Born charges with their ground state (44 atoms, 16 k-points, 72-point k-mesh for the field's response in a reduced basis): 38 min on 16 vCPUs (Intel Xeon).", "pydefect, finite-size charge corrections, 18 runs: 2 to 4 s each on 4 vCPUs (AMD EPYC), summing to 45 s.", "Its runs, timed or not, include those on the perfect crystal, and any on an element, but not those behind its hull of competing phases."]}}